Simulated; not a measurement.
{"formula": "TiPd3Al2", "space_group": "P4/mmm", "property": "orbital make-up of the electronic states", "method": {"name": "r²SCAN, with Löwdin's projections of the states", "program": "our DFT code", "known_error": "In our tests on 61 crystals, our DFT code and VASP agreed within 0.05 eV on a centre and 1 point on a share nine times in ten, but another choice of orbitals often changes a share by 10 to 60% of itself, and typically moves a centre by 0.1 eV, or by 0.3 for an early metal's d and 0.7 for a metal's p."}, "notes": ["Our DFT code projects the states on free atoms' orbitals, made orthogonal by Löwdin's method, and our own script averages over energy, so counts and shares are approximate.", "A shell's centre is the mean energy of the middle 80% of its filled states, over all its element's atoms, and its marks are the means around their 10% and 90% points. Its count includes its share of the bonds, so a formally empty shell has one too.", "Energies are from the Fermi level, and states are counted down to −12 eV, or −17 for Ti 3d and Al 3p. A shell may have gaps between its marks, so its centre is a mean and needn't be a level. Weight in a distant band can pull a mark far out, and the centre too.", "Densities of states are of both spins, and are converged to about 5%, except beside narrow peaks and in dips. Those at the Fermi level are averaged over about 0.1 eV, so beside a steep edge they take in its tail.", "The rest of the states lies in shells that aren't named, such as most elements' outer s, or in no orbital, as between the atoms. Most metals' empty p shells aren't projected on, so their neighbours' counts and shares take in part of that weight.", "The remaining notes are on the crystal's structure and ground state.", "r²SCAN can give a metal moments that are too large, or that the real one lacks, and can choose the wrong order."], "caution": "The crystal's structure or ground state is in some doubt; see the notes after the results.", "values": {"filled_shells": {"Ti 3d": {"electrons_per_atom": 2.8, "centre_eV": -1.72, "lower_mark_eV": -4.6, "upper_mark_eV": -0.2}, "Pd 4d": {"electrons_per_atom": 9.3, "centre_eV": -4.09, "lower_mark_eV": -5.8, "upper_mark_eV": -2.4}, "Al 3p": {"electrons_per_atom": 2.2, "centre_eV": -4.31, "lower_mark_eV": -7.9, "upper_mark_eV": -0.8}}, "states_at_the_fermi_level_per_eV_per_atom": 0.57, "mean_states_per_eV_per_atom_in_ranges_from_the_fermi_level": {"−1.5 to 0 eV": 0.48, "−0.3 to 0 eV": 0.52, "0 to 0.3 eV": 0.6, "0 to 1.5 eV": 0.56}, "shares_at_the_fermi_level_percent": {"Ti 3d": 39, "Pd 4d": 25, "Al 3p": 18, "the rest": 18}, "states_at_the_fermi_level_per_eV_per_atom_of_its_element": {"Ti 3d": 1.34, "Pd 4d": 0.28, "Al 3p": 0.3}}, "structure": {"cell": {"a": 2.978, "c": 9.934}, "sites": [["Ti", "1a", 0, 0, 0], ["Pd", "1d", 0.5, 0.5, 0.5], ["Pd", "2h", 0.5, 0.5, 0.1886], ["Al", "2g", 0, 0, 0.3399]], "relaxed_in": "r²SCAN", "starting_structure": "a calculated one from the Alexandria database"}, "ground_state": {"method": "r²SCAN", "program": "our DFT code", "energy_above_hull_meV_per_atom": 31, "magnetic_order": "antiferromagnetic", "kind_of_order_is_decided_in_this_method": false}, "notes_on_the_results": {"notes": ["Within 1.5 eV of the Fermi level the density of states, per eV and atom and averaged over about 0.1 eV, is highest (0.62) at −0.80 eV. Within 1.5 eV of the Fermi level it is lowest (0.32) at the lower end of that range.", "The remaining notes are on the crystal's structure and ground state.", "The magnetic order is undecided, since the lowest states are too close to rank with confidence."]}, "run_times": {"this_property": ["Our DFT code, r²SCAN single point with density of states (24 atoms, 432 k-points, 1,452-point k-mesh for the density of states, spin-polarised): 2.1 min on 16 vCPUs (AMD EPYC)."]}}